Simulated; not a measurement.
{"formula": "NiCr2S4", "space_group": "Fd-3m", "property": "optical response and colour of a metal", "method": {"name": "r²SCAN", "program": "dft", "known_error": "In our tests on 21 metals, its reflectance near 633 nm missed the measured one by 4 percentage points in the median, but by 19 to 28 in copper, TiN and AuAl₂, and in an earlier test by 38 in VN."}, "notes": ["The spectrum is that of independent particles, without local fields or spin–orbit coupling. The free electrons' damping isn't calculated, but taken as 0.1 eV. The transitions between bands are smeared by 0.1 eV, and their lifetimes, which would smooth peaks and dips, are left out.", "A reflectance is a flat surface's at normal incidence, and the colour is that of its mirror reflection in daylight. They and ε are means over polarisations. The film is free-standing and has that mean ε, and the sunlight is AM1.5G. The sphere is far smaller than the wavelength, and a value for a range is a mean over photon energy.", "These are the figures of the magnetic order that is given, and can change much with that order. The plasma energy and colour can be far off if the moments are false.", "The lowest plasmon is taken as the first energy at which ε₁ rises through zero with an ε₂ under 2, or under 5 if that zero is sharp. The strongest peak of energy loss can lie far higher. Over 8 eV ε₁ often grazes zero, so the plasmon can be many eV wide, and another zero could have counted. Its energy hasn't been tested against measurement.", "The remaining notes are on the crystal's structure and ground state.", "Without a U, r²SCAN can turn an insulating sulfide or selenide with moments into a metal, as r²SCAN did GaV₄S₈ in our tests, though most such metals had no gap in HSE06 either.", "r²SCAN can give a metal moments that are too large, or that the real one lacks, and can choose the wrong order."], "caution": "The crystal's structure or ground state is in some doubt; see the notes after the results.", "values": {"unscreened_plasma_energy_of_free_electrons_eV": 2.09, "lowest_plasmon_eV": 21.19, "interband_onset_eV": null, "reflectance_percent": {"450 nm": 33, "550 nm": 33, "633 nm": 30, "650 nm": 29}, "permittivity_at_633_nm": {"ε1": 9.0, "ε2": 5.5}, "interband_ε2": {"0.5 eV": 19, "0.75 eV": 7.6, "1 eV": 4.8, "1.25 eV": 6.2, "1.5 eV": 4.4, "2 eV": 5.6, "3 eV": 7.6, "5 eV": 5.8}, "colour_CIELAB": {"L*": 63, "a*": -3, "b*": -1, "C*": 3}, "sunlight_absorbed_by_an_opaque_piece_percent": 67, "daylight_through_a_10_nm_film_percent": 47, "absorption_of_a_small_sphere_in_water_um2_per_um3": {"400 to 700 nm": 9.9, "700 to 1350 nm": 7.4}, "mean_interband_ε2_from_800_to_2500_nm": 7.4}, "structure": {"origin_choice": 2, "cell": {"a": 9.797}, "sites": [["Ni", "8a", 0.125, 0.125, 0.125], ["Cr", "16d", 0.5, 0.5, 0.5], ["S", "32e", 0.2562, 0.2562, 0.2562]], "relaxed_in": "r²SCAN", "starting_structure": "a calculated one from the Alexandria database"}, "ground_state": {"method": "r²SCAN", "program": "dft", "energy_above_hull_meV_per_atom": 11, "magnetic_order": "ferrimagnetic"}, "notes_on_the_results": {"notes": ["The mean ε₁ first rises through zero at 0.93 eV, but with an ε₂ of 5.8 that is too damped to count as a plasmon. The lowest zero that is sharp, or has little loss, is the plasmon at 21.19 eV.", "Up to 8 eV, the mean ε₂ of the transitions between bands has a local peak of 11 at 3.3 eV. It is already over 1 at 0.3 eV, the lowest energy that is looked at, so no onset is given. A clear window, in which it stays under 1 just above the plasmon, is looked for only where the plasmon lies under 5 eV.", "Between 0.5 and 5 eV, a small sphere of it in water absorbs with its most prominent peak at 4.72 eV, where its cross-section for each volume is 58 μm² per μm³ and ε is 0.28 + 6.4i. The sphere's plasmon needs ε₁ near −3.5 and a small ε₂.", "The remaining notes are on the crystal's structure and ground state.", "The crystal lies 11 meV per atom above another structure of this formula, one from our own calculations in space group I4_1md."]}, "run_times": {"this_property": ["r²SCAN single point with independent-particle optics (14 atoms, 432 k-points, 175 bands, k·p interpolation between the k-points, spin-polarised): 3.2 min on 4 vCPUs (Intel Xeon)."]}}